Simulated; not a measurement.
{"formula": "TmMo6Se8", "space_group": "R-3", "property": "Bader charges", "method": {"name": "r²SCAN, with Bader's analysis of the density", "program": "our DFT code", "known_error": "In our tests on ten compounds of lanthanides with 4f in the core, our DFT code's charge on the lanthanide was 0.03 to 0.08 e higher than VASP's, and no other element's differed by more."}, "notes": ["A Bader charge is not an oxidation state: in a salt it's usually smaller, and in an alloy it also counts how the atoms share the space.", "Our own script averages the atoms' charges, and gives any maximum of the density on a bond between two like atoms of a non-metal or metalloid to those atoms.", "Electrons between the atoms, as in an electride, count as an atom's unless the density has a maximum there.", "The remaining notes are on the crystal's structure and ground state.", "Tm is calculated as trivalent, with its 4f electrons held in the core, so their moment and levels are left out. Its PAW file is pslibrary's, regenerated with an added f projector that was set by agreement with VASP."], "structure": {"cell": {"a": 9.494, "c": 11.75}, "sites": [["Tm", "3a", 0, 0, 0], ["Mo", "18f", 0.0181, 0.17, 0.4057], ["Se", "6c", 0, 0, 0.2351], ["Se", "18f", 0.0067, 0.6259, 0.7483]], "relaxed_in": "r²SCAN", "starting_structure": "a calculated one from the Materials Project"}, "values": {"mean_charges_e": {"Tm": 1.95, "Mo": 0.81, "Se": -0.85}, "mean_basin_volumes_Å3": {"Tm": 16.2, "Mo": 14.1, "Se": 25.6}}, "ground_state": {"method": "r²SCAN", "program": "our DFT code", "energy_above_hull_meV_per_atom": 27, "magnetic_order_without_4f_moments": "none"}, "notes_on_the_results": {"notes": ["The remaining notes are on the crystal's structure and ground state.", "The ground state's Fermi level lies about 0.2 eV below a gap of about 1.0 eV, with 1 hole between them for every 15 atoms."]}, "run_times": {"this_property": ["Our DFT code, r²SCAN single point with Bader charges (15 atoms, 320 k-points): 12 s on 16 vCPUs (AMD EPYC)."]}}